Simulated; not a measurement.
{"formula": "Y6Ge2AsS3", "space_group": "C2/m", "property": "Bader charges", "method": {"name": "r²SCAN, with Bader's analysis of the density", "program": "our DFT code", "known_error": "In our tests on over 100 crystals, our DFT code's and VASP's mean charges of an element differed by 0.01 e in the median, and by about 0.3 e at most, in perchlorates, where our DFT code's match a calculation with all the electrons."}, "notes": ["A Bader charge is not an oxidation state: in a salt it's usually smaller, and in an alloy it also counts how the atoms share the space.", "Our own script averages the atoms' charges, and gives any maximum of the density on a bond between two like atoms of a non-metal or metalloid to those atoms.", "Electrons between the atoms, as in an electride, count as an atom's unless the density has a maximum there."], "values": {"mean_charges_e": {"Y": 1.78, "Ge": -2.07, "As": -1.89, "S": -1.56}, "mean_basin_volumes_Å3": {"Y": 15.7, "Ge": 33.3, "As": 32.5, "S": 29.3}}, "structure": {"cell": {"a": 17.618, "b": 4.053, "c": 8.08, "beta": 102.98}, "sites": [["Y", "4i", 0.1668, 0, 0.0876], ["Y", "4i", 0.1675, 0, 0.5811], ["Y", "4i", 0.4978, 0, 0.7498], ["Ge", "4i", 0.3337, 0, 0.6675], ["As", "2a", 0, 0, 0], ["S", "2c", 0, 0, 0.5], ["S", "4i", 0.3347, 0, 0.1659]], "relaxed_in": "r²SCAN", "starting_structure": "a calculated one from the Alexandria database"}, "ground_state": {"method": "r²SCAN", "program": "our DFT code", "energy_above_hull_meV_per_atom": 16, "magnetic_order": "none"}, "run_times": {"this_property": ["Our DFT code, r²SCAN single point with Bader charges (12 atoms, 288 k-points): 19 s on 16 vCPUs (AMD EPYC)."]}}